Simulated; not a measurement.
{"property": "the formation energy and dipole of a step, from a vicinal face", "crystal": "fcc Pt", "terrace": "(111)", "step": "the A step (close-packed, with a square microfacet)", "vicinal_face": "(335)", "PBEsol_sizes_ang": {"terraces' width": 8.79, "step's period": 2.77, "step's height": 2.26}, "series": ["The A step (close-packed, with a square microfacet) on Pt(111), by the terraces' width", "The A step (close-packed, with a square microfacet) between (111) terraces, on the (335) faces of fcc crystals, by the crystal"], "method": "Plane-wave PAW DFT in VASP 6.6.1, in r²SCAN+rVV10, PBEsol, RPBE and LDA, with the dataset Pt (made for PBE), a cutoff of 400 eV and 0.3 eV of first-order Methfessel–Paxton smearing, from which the energies are extrapolated to none. In rVV10, b is 11.95. PBEsol relaxed the atoms, keeping their symmetry, until no force passed 0.007 eV/Å, with rough real-space projectors and 33 k-points in the whole zone. Each method's energy is a single point on that structure, stretched to the method's own bulk lattice, on 156 k-points in PBEsol and as dense a mesh in the others. Each slab's energy includes a small correction for the truncation of its Ewald sum. The runs have no spin. There is no spin–orbit, zero-point or thermal term. No reconstruction was tried, though some real faces and edges have one.", "definitions": "A vicinal face is a regular staircase of terraces and steps, each one layer high. The step's energy is the face's energy less that of its terraces, for each period or length of step, so it includes the steps' interaction at this spacing. The terraces' part is read from a straight line through the energies of relaxed flat slabs of 4 to 11 layers, whose single points have 1600 k-points, at as many Pt atoms for the area projected on the terrace. That fit, and the mean that gives the terrace's work function, weight the thicker slabs more. The dipole is the fall in the work function from the flat terrace's, times the face's area for each period of step and the vacuum's permittivity, and is positive with its positive end outward. Each slab was cut from the bulk crystal with a centre of inversion, so that its two faces are alike, and no atom is held. Lengths are in Å, and atoms are listed from the outermost in. Neighbours are those within 3.32 Å as cut. An atom's move and the mean change in its distances to them are from the slab as cut. Its d centre is the mean energy of its filled d states, relative to the Fermi level.", "known_errors": "This method missed our check against 13 measured step energies, some of which are free energies at high temperature. r²SCAN+rVV10's median error was 17% (PBEsol 11%, LDA 14%, RPBE 41%), within our mark of 20%, but only 61% of clearly different pairs came in the right order, where we asked for 80%. Its eight values on Cu, Ag, Pt and Pb were all within 20%, and two on TiN(100) within 31%. On Nb(110) it was five times the measured value, whose surface probably held oxygen. Its dipoles were 28% under the measured one on Cu(111), and 76% under on Pt(111). In PBEsol tests, steps' energies on Cu(111), Cu(100), Ru(0001), Mo(110) and Ir(111) stayed within ±1.5% in slabs 16 to 24 Å thick. Al's were up to 17% higher at 18 Å than at 24 Å with a denser k-mesh and wider smearing, and their dipoles were up to 3.5 times as large, or of the other sign. From 24 to 36 Å, four of Al's then stayed within ±3%, though their dipoles still moved by 10 to 28%. One on Ir(110) varied by ±9% from 18 to 30 Å, one on Pb(100) by ±10% from 18 to 24 Å, and one on Pb(111) by ±13% from 18 to 36 Å. On wide terraces of Cu and Ag, a k-mesh 1.7 times as dense each way moved them by 1 to 3%. Relaxing in each method moved those on Cu, Ru, Mo and TiN(100) by at most 0.5%. None of 13 steps found a lower structure when shaken in a cell twice as long.", "step_energy_meV_per_period": {"r²SCAN+rVV10": 364, "PBEsol": 383, "RPBE": 266, "LDA": 406}, "step_energy_meV_per_ang": {"r²SCAN+rVV10": 131.0, "PBEsol": 138.2, "RPBE": 94.2, "LDA": 147.3}, "agreement": "The methods agree on its sign, and their range is 40% of their mean.", "changes_in_PBEsol's_energy_per_period_in_numerical_checks": {"a slab about 13 Å thick in place of 18": "+19 meV (5%)", "a k-mesh about 1.25 times as coarse each way": "-2 meV (0%)", "the two flat slabs of the nearest thicknesses in place of the line through all": "-7 meV (2%)"}, "trial_with_spin": "In r²SCAN+rVV10, on the relaxation's k-mesh and begun with 1 μB on each transition-metal atom, the thinner slab kept up to 0.18 μB on an atom, and changed in energy by -3 meV for each period of step, with its terrace and all that lies beneath.", "vicinal_face's_surface_energy_J_per_m2": {"r²SCAN+rVV10": 2.191, "PBEsol": 2.023, "RPBE": 1.397, "LDA": 2.191}, "vicinal_face's_work_function_eV": {"r²SCAN+rVV10": 5.69, "PBEsol": 5.69, "RPBE": 5.42, "LDA": 5.94}, "step_dipole_debye_per_period": {"r²SCAN+rVV10": 0.092, "PBEsol": 0.088, "RPBE": 0.082, "LDA": 0.083}, "change_in_PBEsol's_dipole_on_the_thinner_slab": "-0.013 debye (14%)", "in_PBEsol": {"missing_neighbours_per_period_beyond_the_terraces'": 2.0, "estimate_from_the_terrace's_energy_and_square_roots_of_neighbour_counts_meV_per_period": 569, "fall_in_the_step's_energy_by_relaxation_meV_per_period": 215, "slab": {"face": "(335)", "atoms": {"Pt": 29}, "thickness_in_the_terrace's_layers": 7.9, "cell_ang": [[2.769, 0.0, 0.0], [1.385, 9.08, 0.0], [0.0, 0.0, 28.7]], "upper_face's_atoms_that_lack_neighbours": ["Pt at 1.38 5.07 22.51; 7 neighbours; moved by +0.00 -0.21 -0.21; bonds -2.2%; d centre -2.61 eV", "Pt at 2.77 2.81 22.06; 9 neighbours; moved by +0.00 -0.15 -0.05; bonds -0.7%; d centre -2.84 eV", "Pt at 1.38 0.56 21.57; 9 neighbours; moved by +0.00 -0.07 +0.05; bonds -0.7%; d centre -2.84 eV", "Pt at 1.38 7.37 21.09; 10 neighbours; moved by +0.00 -0.02 +0.17; bonds +0.7%; d centre -2.83 eV"]}}, "terrace's_surface_energy_J_per_m2": {"r²SCAN+rVV10": 2.025, "PBEsol": 1.837, "RPBE": 1.275, "LDA": 1.993}, "terrace's_work_function_eV": {"r²SCAN+rVV10": 5.83, "PBEsol": 5.82, "RPBE": 5.54, "LDA": 6.07}, "bulk_lattices_ang": {"r²SCAN+rVV10": {"a": 3.935}, "PBEsol": {"a": 3.917}, "RPBE": {"a": 3.991}, "LDA": {"a": 3.902}}, "doubts": ["Some of these results are doubtful; see the notes after them."], "notes_on_the_results": {"doubts": ["In r²SCAN+rVV10, spin lowers the thinner slab by 3 meV for each period of step, so that method's values, which are without spin, aren't of its lowest state. The other methods weren't tried with spin."]}, "run_times": ["r²SCAN+rVV10 fit of a bulk lattice, in VASP (1 atoms): 153 s on 16 vCPUs (AMD EPYC).", "PBEsol fit of a bulk lattice, in VASP (1 atoms): 38 s on 16 vCPUs (AMD EPYC).", "RPBE fit of a bulk lattice, in VASP (1 atoms): 43 s on 16 vCPUs (AMD EPYC).", "LDA fit of a bulk lattice, in VASP (1 atoms): 37 s on 16 vCPUs (AMD EPYC).", "PBEsol relaxation of a slab, in VASP, 10 runs (4 to 29 atoms): 54 to 828 s each on 16 vCPUs (AMD EPYC, Intel Xeon).", "r²SCAN+rVV10 single point of a slab, in VASP, 12 runs (4 to 29 atoms): 139 to 1,878 s each on 16 vCPUs (AMD EPYC, Intel Xeon).", "PBEsol single point of a slab, in VASP, 18 runs (4 to 29 atoms): 28 to 1,038 s each on 16 vCPUs (AMD EPYC, Intel Xeon).", "RPBE single point of a slab, in VASP, 10 runs (4 to 29 atoms): 38 to 759 s each on 16 vCPUs (AMD EPYC, Intel Xeon).", "LDA single point of a slab, in VASP, 15 runs (4 to 29 atoms): 36 to 970 s each on 16 vCPUs (AMD EPYC, Intel Xeon)."]}